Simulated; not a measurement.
{"molecule": "Ga(CH2Ph)Cl2", "what": "The cross section and rate for the ionisation of (benzyl)dichlorogallium by electrons, with its polarisability, in the gas", "formula": "C7H7Cl2Ga", "ligands": {"CH2Ph": "benzyl"}, "about": "Each species is calculated as one molecule in vacuum, in its lowest form found. Molecules are chosen to fill series, and some have never been made.", "series": ["The ions of M(CH2Ph)Cl2, in the gas", "The ions of GaCl2X, in the gas"], "method": {"structure": "The lowest form found of the neutral, a singlet, from starts that the learned potential OrbMol-v2 proposed. It was relaxed in ωB97X-D3(BJ), in PySCF.", "cross_section": "The binary-encounter-Bethe (BEB) model of Kim and Rudd (Phys. Rev. A 50, 3954), a formula with no fitted constant, on the binding and kinetic energies of Hartree–Fock orbitals from PySCF 2.15.1. Those are in def2-TZVP. The level with the largest share (99%) of the orbital that ωB97X-D3(BJ)'s ion lacks is moved to ωB97M-V's vertical ionisation energy, as is any that lies above that, and the others keep Hartree–Fock's energies, which are often too deep. The rates depend strongly on those levels, so they're rougher than the peak. It's the total over all the ions that a collision gives, but leaves out excitation followed by autoionisation. Orbitals of like energies are listed together. Atoms beyond Ne have that basis uncontracted, and SBKJC core potentials, after Huo and Kim (Chem. Phys. Lett. 319, 576). Ionisation from those cores is left out.", "on_G₀W₀'s_levels": "The same sum, on ωB97X-D3(BJ)'s orbitals in that basis, with their binding energies from PySCF's G₀W₀ (density-fitted, by analytic continuation), and with no level moved. Each estimates a band of the photoelectron spectrum, without spin–orbit coupling, though beyond about 20 eV a real band often breaks up into satellites. Levels that DFT puts deeper than 40 eV only keep DFT's energies, and are marked so. A level's make-up is Löwdin's, in the free atoms' orbitals.", "dipole_and_polarisability": "ωB97M-V without its VV10 term, in PySCF, with all electrons in x2c-TZVPPall and diffuse functions. The polarisability is the electronic part alone, from the dipole in small static fields."}, "checks_against_measurements": ["On 13 measured peak cross sections of main-group molecules (etchants, CO2 and halides of Si, Ga, Ge and Sn), BEB on Hartree–Fock's levels is off by a mean of 1.54 Å² (20.6%), and it misses the limits that were set beforehand (20% in values, 50% in their differences, and 85% of those with the right sign). Its mean signed error is -9.8%, and its largest is 3.71 Å². Its differences between related molecules are 38% off, and 10 of the 11 that are clearly not zero have the right sign. On those 13, BEB on G₀W₀'s levels is off by 22.7%, and misses the limits too. On 7 more (alcohols, oxides of nitrogen and C2H2), which are too few to judge, the two are off by 12.5% and 20.6%, or 16.1% and 19.5% with a rough value for SiMe4.", "The rates, and the cross sections away from the peak, aren't checked.", "On 240 measured photoelectron bands up to 20 eV, of 50 small closed-shell molecules with no metal (matched in order), G₀W₀ is off by a mean of 0.24 eV (1.6%) and at most 1.0 eV, which passes the limit of 3% that was set beforehand. On 58 measured first bands of closed shells, many with heavy atoms, G₀W₀ is off by a mean of 0.15 eV (1.3%) and at most 0.5 eV, which passes the limit of 3% that was set beforehand. Radicals' aren't checked.", "On 16 measured polarisabilities (of hydrides, halides, three metallocenes and OsO4), ωB97M-V is off by a mean of 0.31 Å³ (3.6%), which passes the limit of 6% that was set beforehand, as do its trends. It had no case like this one, so this counts as unchecked."], "vertical_ionisation_energy_eV": {"ωB97M-V": 8.8, "PBE0-D3(BJ)": 8.68, "r²SCAN-D4": 8.58, "B2GP-PLYP-D3(BJ)": 8.85}, "Hartree–Fock_orbitals_[binding_eV,kinetic_eV,electrons]": [[8.9, 30.6, 2, "moved to the ionisation energy"], [9.5, 27.9, 2], [12.0, 31.5, 2], [12.3, 24.9, 4], [12.9, 22.6, 2], [13.2, 23.6, 2], [13.6, 34.1, 6], [14.5, 26.0, 2], [15.4, 31.4, 2], [15.9, 33.5, 2], [16.2, 32.3, 2], [16.6, 23.4, 2], [17.6, 34.9, 4], [19.1, 26.9, 2], [22.0, 38.7, 2], [22.8, 38.2, 2], [25.5, 41.1, 2], [27.8, 42.1, 2], [28.7, 42.2, 2], [28.8, 33.6, 2], [29.3, 28.0, 2], [31.7, 41.7, 2], [33.5, 343.3, 10], [124.6, 166.7, 6], [180.5, 88.6, 2], [306.1, 435.9, 14]], "BEB_cross_section_Å²": {"10 eV": 0.304, "12 eV": 1.01, "15 eV": 3.28, "20 eV": 8.29, "30 eV": 15.6, "50 eV": 21.7, "70 eV": 23.1, "100 eV": 22.5, "200 eV": 17.9, "500 eV": 10.6, "1000 eV": 6.52}, "its_peak": {"eV": 74, "Å²": 23.1}, "BEB_rate_coefficient_for_Maxwellian_electrons_m³_per_s": {"kT = 2 eV": {"value": 6.2e-16, "with_the_methods'_highest_and_lowest_ionisation_energies": [6.1e-16, 6.6e-16]}, "kT = 3 eV": {"value": 4.7e-15, "with_the_methods'_highest_and_lowest_ionisation_energies": [4.7e-15, 4.9e-15]}, "kT = 5 eV": {"value": 3e-14, "with_the_methods'_highest_and_lowest_ionisation_energies": [3e-14, 3.1e-14]}, "kT = 10 eV": {"value": 1.6e-13, "with_the_methods'_highest_and_lowest_ionisation_energies": [1.6e-13, 1.6e-13]}}, "on_G₀W₀'s_levels": {"G₀W₀_levels_[binding_eV,kinetic_eV,electrons,make-up]": [[8.9, 33.2, 2, "87% C 2p"], [9.5, 30.0, 2, "98% C 2p"], [11.3, 32.8, 2, "60% Cl 3p, 36% C 2p"], [11.6, 25.9, 4, "98% Cl 3p"], [12.1, 23.7, 2, "85% Cl 3p"], [12.4, 31.6, 4, "56% C 2p, 26% Cl 3p"], [12.4, 37.9, 2, "65% C 2p, 29% H 1s"], [12.8, 30.4, 2, "78% Cl 3p"], [13.3, 26.8, 2, "72% C 2p"], [14.1, 32.8, 2, "64% C 2p, 27% H 1s"], [14.4, 34.1, 2, "74% C 2p"], [14.7, 33.2, 2, "72% C 2p, 24% H 1s"], [15.6, 26.4, 2, "33% C 2p, 27% Cl 3p"], [15.8, 34.3, 4, "60% C 2p"], [17.3, 27.6, 2, "61% C 2p, 26% H 1s"], [19.3, 39.5, 2, "51% C 2p, 28% C 2s"], [20.0, 38.8, 2, "53% C 2p, 29% C 2s"], [22.1, 45.6, 2, "46% C 2s, 28% C 2p"], [23.8, 43.1, 2, "59% C 2s, 27% C 2p"], [24.3, 102.7, 2, "65% Cl 3s, 23% Ga 3d"], [24.5, 60.7, 2, "52% C 2s, 22% C 2p"], [24.9, 99.8, 2, "57% Cl 3s, 23% Ga 3d"], [26.8, 48.7, 2, "71% C 2s"], [27.2, 335.3, 4, "94% Ga 3d"], [27.3, 264.1, 4, "76% Ga 3d"], [27.4, 354.0, 2, "100% Ga 3d"], [106.5, 165.6, 6, "100% Ga 3p", "DFT's"], [157.4, 87.9, 2, "99% Ga 3s", "DFT's"], [280.1, 435.4, 14, "99% C 1s", "DFT's"]], "BEB_cross_section_Å²": {"10 eV": 0.266, "12 eV": 1.09, "15 eV": 4.14, "20 eV": 10.0, "30 eV": 18.2, "50 eV": 24.6, "70 eV": 25.8, "100 eV": 25.0, "200 eV": 19.9, "500 eV": 11.8, "1000 eV": 7.23}, "its_peak": {"eV": 72, "Å²": 25.9}, "BEB_rate_coefficient_for_Maxwellian_electrons_m³_per_s": {"kT = 2 eV": 7.1e-16, "kT = 3 eV": 5.6e-15, "kT = 5 eV": 3.6e-14, "kT = 10 eV": 1.8e-13}, "agreement": "Its first level, at 8.90 eV, is 1% above ωB97M-V's vertical ionisation energy. Its peak is 12% above that on Hartree–Fock's levels, and its rate at kT = 3 eV is 19% above theirs."}, "in_ωB97M-V": {"dipole_moment_D": 2.81, "mean_polarisability_Å³": 20.4}, "atoms_in_ωB97X-D3(BJ)_Å": "Ga 0.000 0.000 0.000; C 0.556 -2.874 1.912; C 0.828 -4.229 1.724; C 1.964 -4.626 1.015; C 2.822 -3.657 0.493; C 2.549 -2.302 0.681; C 1.416 -1.891 1.400; C 1.093 -0.422 1.559; H -0.339 -2.571 2.466; H 0.148 -4.980 2.135; H 2.178 -5.688 0.869; H 3.713 -3.957 -0.066; H 3.225 -1.548 0.265; H 0.522 -0.228 2.477; H 2.000 0.197 1.557; Cl 0.844 0.601 -1.864; Cl -2.115 -0.271 -0.019", "run_times": ["ωB97X-D3(BJ) relaxations of a neutral species, with its vibrations, and its single points in four functionals and with spin–orbit coupling, and its ions at that structure, its Hartree–Fock orbitals and its dipole in small fields, in PySCF (17 atoms): 1,176 s on 8 vCPUs (AMD EPYC).", "ωB97X-D3(BJ) single points of a neutral and its cation, with the neutral's Hartree–Fock orbitals and G0W0 levels, in PySCF (17 atoms): 567 s on 8 vCPUs (AMD EPYC)."]}